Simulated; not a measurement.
{"formula": "V4SnSiC2", "space_group": "P-6m2", "property": "Bader charges", "method": {"name": "r²SCAN, with Bader's analysis of the density", "program": "our DFT code", "known_error": "In our tests on over 100 crystals, our DFT code's and VASP's mean charges of an element differed by 0.01 e in the median, and by about 0.3 e at most, in perchlorates, where our DFT code's match a calculation with all the electrons."}, "notes": ["A Bader charge is not an oxidation state: in a salt it's usually smaller, and in an alloy it also counts how the atoms share the space.", "Our own script averages the atoms' charges, and gives any maximum of the density on a bond between two like atoms of a non-metal or metalloid to those atoms.", "Electrons between the atoms, as in an electride, count as an atom's unless the density has a maximum there.", "The values leave out spin–orbit coupling.", "The remaining notes are on the crystal's structure and ground state.", "r²SCAN puts grey tin, the reference for Sn, about 0.1 eV per atom too far below white tin, the metal (against the real difference in Mehl et al., arXiv:2010.07168). So a metal's formation energy can be about 0.1 eV too high for each Sn atom, as our fit to measured intermetallics also finds, with a wide scatter. That changes its energy above the hull only where elemental Sn is a competing phase."], "caution": "The crystal's structure or ground state is in some doubt; see the notes after the results.", "structure": {"cell": {"a": 3.028, "c": 12.378}, "sites": [["V", "2g", 0, 0, 0.3528], ["V", "2h", "1/3", "2/3", 0.1816], ["Sn", "1a", 0, 0, 0], ["Si", "1d", "1/3", "2/3", 0.5], ["C", "2i", "2/3", "1/3", 0.2647]], "relaxed_in": "r²SCAN", "starting_structure": "a calculated one from the Open Quantum Materials Database"}, "values": {"mean_charges_e": {"V": 1.24, "Sn": -0.6, "Si": -0.79, "C": -1.78}, "mean_basin_volumes_Å3": {"V": 9.2, "Sn": 22.0, "Si": 17.3, "C": 11.1}}, "ground_state": {"method": "r²SCAN", "program": "our DFT code", "energy_above_hull_meV_per_atom": 117, "magnetic_order": "ferromagnetic", "kind_of_order_is_decided_in_this_method": false}, "notes_on_the_results": {"notes": ["The remaining notes are on the crystal's structure and ground state.", "The magnetic order is undecided, since the lowest states are too close to rank with confidence. DFT often gives a metal weak moments that the real one lacks, so this one's may not be real."]}, "run_times": {"this_property": ["Our DFT code, r²SCAN single point with Bader charges (8 atoms, 1,024 k-points, spin-polarised): 2.4 min on 4 vCPUs (Intel Xeon)."]}}